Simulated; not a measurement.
{"formula": "C16H8S4Se4", "space_group": "P-1", "property": "Bader charges", "method": {"name": "r²SCAN+rVV10, with Bader's analysis of the density", "program": "our DFT code", "known_error": "In our tests on over 100 crystals, our DFT code's and VASP's mean charges of an element differed by 0.01 e in the median, and by about 0.3 e at most, in perchlorates, where our DFT code's match a calculation with all the electrons."}, "notes": ["Sites are numbered by element in the order of the structure's list, and are given only where an element's atoms differ by 0.05 e or more.", "A Bader charge is not an oxidation state: in a salt it's usually smaller, and in an alloy it also counts how the atoms share the space.", "Our own script averages the atoms' charges, and gives any maximum of the density on a bond between two like atoms of a non-metal or metalloid to those atoms.", "The remaining notes are on the crystal's structure and ground state.", "In a crystal of molecules, the gap in r²SCAN+rVV10 was typically 35 to 45% narrower than by G₀W₀ in our tests."], "structure": {"cell": {"a": 6.21, "b": 7.888, "c": 9.637, "alpha": 97.35, "beta": 93.7, "gamma": 91.36}, "sites": [["C", "2i", 0.0329, 0.283, 0.0586], ["C", "2i", 0.0332, 0.2142, 0.9158], ["C", "2i", 0.1603, 0.7687, 0.1578], ["C", "2i", 0.1611, 0.648, 0.9078], ["C", "2i", 0.2483, 0.2087, 0.3975], ["C", "2i", 0.3421, 0.0586, 0.3501], ["C", "2i", 0.3723, 0.3547, 0.3758], ["C", "2i", 0.4404, 0.6861, 0.6875], ["H", "2i", 0.0932, 0.213, 0.4427], ["H", "2i", 0.1696, 0.2824, 0.1339], ["H", "2i", 0.1699, 0.1535, 0.8688], ["H", "2i", 0.324, 0.4853, 0.4018], ["Se", "2i", 0.2266, 0.5292, 0.7322], ["Se", "2i", 0.2313, 0.8329, 0.3529], ["S", "2i", 0.343, 0.6663, 0.0521], ["S", "2i", 0.413, 0.9042, 0.7169]], "relaxed_in": "r²SCAN+rVV10", "starting_structure": "a measured one from the Crystallography Open Database"}, "values": {"mean_charges_e": {"C": -0.22, "H": 0.09, "Se": 0.39, "S": 0.3}, "charges_of_unlike_sites_e": {"C1": 0.02, "C2": 0.01, "C3": -0.44, "C4": -0.44, "C5": 0.01, "C6": -0.43, "C7": 0.0, "C8": -0.46}, "mean_basin_volumes_Å3": {"C": 11.5, "H": 6.5, "Se": 30.3, "S": 25.6}}, "ground_state": {"method": "r²SCAN+rVV10", "program": "our DFT code", "energy_above_hull_meV_per_atom": 318, "magnetic_order": "none"}, "run_times": {"this_property": ["Our DFT code, r²SCAN+rVV10 single point with Bader charges (32 atoms, 90 k-points): 23 s on 16 vCPUs (AMD EPYC)."]}}